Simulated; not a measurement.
{"material": "monolayer WSSe (Se side down) on HfTe₂", "family": "contacts to monolayer semiconductors", "design": {"channel": "Se-down-WSSe", "contact": "HfTe2", "face": null}, "system": "monolayer WSSe (Se side down) on HfTe₂", "channel": "WSSe (Se side down)", "contact": "HfTe₂", "contact_structure": "1T", "contact_face": "(0001)", "method": "One unstrained sheet on a slab of the contact, relaxed in r²SCAN+rVV10 by our DFT code, with 0.1 eV of Gaussian smearing, from a structure that the learned potential PET-MAD had chosen and relaxed. The free sheet's HSE06 band edges, with spin–orbit shifts from r²SCAN in VASP, are placed by the electrostatic potential at the sheet's innermost atoms. The values are the cells' weighted mean.", "check_against_measurements": {"summary": "Against published spectra of 18 monolayers on clean conductors (such as those of Bruix et al.), hole barriers were 0.20 eV off (root mean square, and 0.64 at worst), and the change from one channel to another 0.13 eV off, while three monolayer transistors' electron barriers (Xing et al. and Liu et al.) were 0.16 to 0.63 eV under the calculated ones. The change from one contact to another is much less sure: in those spectra it was 0.23 eV off, no better than predicting no change (0.20), and in devices, mostly of thicker flakes that were calculated as one sheet, it was 0.34 eV off against 0.42, a gain that rests on one laboratory's series, with only 5 of 14 large calculated changes measured at half their size or more. One more measured contact gave no result, as its relaxation didn't settle. A later comparison, with one spectrum each of MoSSe, WSSe, PtTe₂, phosphorene, arsenene and PbI₂ (such as that of Sakano et al.), was worse: their hole barriers were 0.38 eV off (0.73 for phosphorene), and a change of channel 0.41 eV, against 0.73 for predicting none. Beyond those, only the dichalcogenides of Mo and W, PtSe₂, InSe and GaSe were compared. The other properties, the metallic compounds and most of the other contacts weren't.", "properties": {"electron barrier": {"bar": "missed, with an error of 0.23 eV in a change of contact in spectra, against 0.20 for predicting no change, though it met the bar in devices and, over all the spectra, for a change of channel", "least_change_taken_as_resolved": "0.45 eV"}, "hole barrier": {"bar": "missed, with an error of 0.23 eV in a change of contact in spectra, against 0.20 for predicting no change, though it met the bar in devices and, over all the spectra, for a change of channel", "least_change_taken_as_resolved": "0.45 eV"}}, "failed": {"a barrier's change between two contacts, against spectra": "an error in a change of 0.23 eV, against a bar of 0.40 and 0.20 for predicting no change, though it beat that against devices"}}, "limits": "This is an ideal, clean and static contact to an undoped sheet, unlike a metal that is evaporated straight onto one. The free sheet's edges are moved rigidly, which leaves out the contact's screening of the gap and the mixing of their states. Barriers read from transistors can be far lower. Only pure Fe, Co and Ni have spin, and no charge density wave is looked for, though a contact's free top layer can relax into one. The sheet can shift one thin slab's work function by up to about 0.3 eV.", "notes": ["its edges are moved with the potential at its middle, so once carriers enter a band that lies on one side, the barriers can be off by about 0.3 eV"], "definitions": "The electron barrier is the sheet's conduction edge less the Fermi level, and the hole barrier the Fermi level less its valence edge. The spacing is between the two facing planes of atoms. The work of separation parts the two without letting either relax.", "free_sheet": {"structure": "Janus 2H", "lattice_A": [3.233, 3.233], "ionisation_energy_eV": 5.216, "electron_affinity_eV": 3.286}, "values": {"electron_barrier_eV": 1.523, "hole_barrier_eV": 0.407, "work_function_of_slab_underside_eV": 4.883, "vacuum_level_change_on_adding_sheet_eV": 0.65, "rigid_work_of_separation_J_per_m2": 0.265, "spacing_between_outer_planes_A": 3.623}, "cells": [{"contact_thickness": "2 layers", "contact_strains": [-0.0226, -0.0227], "area_A2": 117.67, "weight": 0.507, "values": {"electron_barrier_eV": 1.461, "hole_barrier_eV": 0.469, "work_function_of_slab_underside_eV": 4.818, "vacuum_level_change_on_adding_sheet_eV": 0.653, "rigid_work_of_separation_J_per_m2": 0.272, "spacing_between_outer_planes_A": 3.63}, "largest_force_eV_per_A": 0.007, "structure_from_learned_potential": {"cell_A": [[-3.233, 11.199, 0.0], [-8.082, -8.4, 0.0], [0.0, 0.0, 31.5]], "symbols": ["W", "S", "Se", "W", "S", "Se", "W", "S", "Se", "W", "S", "Se", "W", "S", "Se", "W", "S", "Se", "W", "S", "Se", "W", "S", "Se", "W", "S", "Se", "W", "S", "Se", "W", "S", "Se", "W", "S", "Se", "W", "S", "Se", "Te", "Te", "Te", "Te", "Te", "Te", "Te", "Te", "Te", "Hf", "Hf", "Hf", "Hf", "Hf", "Hf", "Hf", "Hf", "Hf", "Te", "Te", "Te", "Te", "Te", "Te", "Te", "Te", "Te", "Te", "Te", "Te", "Te", "Te", "Te", "Te", "Te", "Te", "Hf", "Hf", "Hf", "Hf", "Hf", "Hf", "Hf", "Hf", "Hf", "Te", "Te", "Te", "Te", "Te", "Te", "Te", "Te", "Te"], "positions_A": [[-11.839, -1.172, 22.952], [-11.838, 0.695, 24.481], [-11.836, 0.693, 21.252], [-13.454, 1.628, 22.951], [-13.456, 3.491, 24.485], [-13.446, 3.497, 21.258], [-15.071, 4.426, 22.952], [-15.075, 6.29, 24.485], [-15.062, 6.291, 21.256], [-10.222, 1.627, 22.952], [-10.218, 3.489, 24.488], [-10.211, 3.501, 21.263], [-11.834, 4.424, 22.963], [-11.841, 6.289, 24.499], [-11.826, 6.293, 21.279], [-13.455, 7.223, 22.964], [-13.461, 9.094, 24.49], [-13.45, 9.083, 21.265], [-8.601, 4.429, 22.962], [-8.598, 6.293, 24.498], [-8.606, 6.303, 21.278], [-10.221, 7.228, 22.979], [-10.223, 9.1, 24.5], [-10.225, 9.088, 21.28], [-11.842, 10.026, 22.965], [-11.84, 11.898, 24.485], [-11.837, 11.886, 21.26], [-5.37, 4.428, 22.951], [-5.369, 6.294, 24.484], [-5.374, 6.298, 21.258], [-6.987, 7.232, 22.962], [-6.985, 9.099, 24.488], [-6.996, 9.099, 21.262], [-8.607, 10.031, 22.963], [-8.606, 11.899, 24.485], [-8.608, 11.891, 21.256], [-10.223, 12.828, 22.952], [-10.217, 14.693, 24.484], [-10.22, 14.699, 21.255], [-2.149, 7.486, 17.608], [-4.847, 4.68, 17.619], [-1.082, 3.751, 17.603], [-7.538, 1.874, 17.619], [-3.764, 0.944, 17.618], [-0.003, 0.008, 17.61], [-6.449, -1.856, 17.603], [-5.915, 8.406, 17.61], [-8.62, 5.598, 17.606], [-2.694, 5.3, 15.822], [-5.382, 2.492, 15.831], [-1.614, 1.562, 15.822], [-8.072, -0.308, 15.823], [-4.297, -1.241, 15.822], [-3.766, 9.026, 15.816], [-6.999, -4.043, 15.825], [-6.463, 6.222, 15.824], [-9.157, 3.417, 15.824], [-8.616, -2.481, 14.034], [-3.232, 3.121, 14.036], [-7.539, -6.217, 14.034], [-5.918, 0.321, 14.036], [-2.149, -0.612, 14.028], [-9.691, 1.249, 14.029], [-4.844, -3.416, 14.034], [-4.31, 6.851, 14.029], [-7.0, 4.047, 14.037], [-2.155, 7.466, 10.578], [-4.85, 4.666, 10.578], [-1.078, 3.733, 10.578], [-7.544, 1.867, 10.578], [-3.772, 0.933, 10.578], [0.0, 0.0, 10.578], [-6.466, -1.867, 10.578], [-5.927, 8.4, 10.578], [-8.621, 5.6, 10.578], [-2.694, 5.289, 8.79], [-5.388, 2.489, 8.79], [-1.616, 1.556, 8.79], [-8.082, -0.311, 8.79], [-4.311, -1.244, 8.79], [-3.772, 9.022, 8.79], [-7.005, -4.044, 8.79], [-6.466, 6.222, 8.79], [-9.16, 3.422, 8.79], [-8.621, -2.489, 7.0], [-3.233, 3.111, 7.0], [-7.544, -6.222, 7.0], [-5.927, 0.311, 7.0], [-2.155, -0.622, 7.0], [-9.699, 1.244, 7.0], [-4.85, -3.422, 7.0], [-4.311, 6.844, 7.0], [-7.005, 4.044, 7.0]]}, "structure_after_dft": {"cell_A": [[-3.233, 11.199, 0.0], [-8.082, -8.4, 0.0], [0.0, 0.0, 31.5]], "symbols": ["W", "S", "Se", "W", "S", "Se", "W", "S", "Se", "W", "S", "Se", "W", "S", "Se", "W", "S", "Se", "W", "S", "Se", "W", "S", "Se", "W", "S", "Se", "W", "S", "Se", "W", "S", "Se", "W", "S", "Se", "W", "S", "Se", "Te", "Te", "Te", "Te", "Te", "Te", "Te", "Te", "Te", "Hf", "Hf", "Hf", "Hf", "Hf", "Hf", "Hf", "Hf", "Hf", "Te", "Te", "Te", "Te", "Te", "Te", "Te", "Te", "Te", "Te", "Te", "Te", "Te", "Te", "Te", "Te", "Te", "Te", "Hf", "Hf", "Hf", "Hf", "Hf", "Hf", "Hf", "Hf", "Hf", "Te", "Te", "Te", "Te", "Te", "Te", "Te", "Te", "Te"], "positions_A": [[-11.835, -1.171, 22.885], [-11.835, 0.696, 24.414], [-11.835, 0.696, 21.182], [-13.452, 1.63, 22.885], [-13.456, 3.493, 24.417], [-13.444, 3.496, 21.186], [-15.069, 4.426, 22.881], [-15.074, 6.29, 24.415], [-15.059, 6.293, 21.183], [-10.219, 1.63, 22.885], [-10.214, 3.492, 24.423], [-10.212, 3.504, 21.194], [-11.832, 4.425, 22.898], [-11.84, 6.289, 24.437], [-11.823, 6.295, 21.216], [-13.452, 7.224, 22.899], [-13.459, 9.094, 24.425], [-13.448, 9.085, 21.198], [-8.597, 4.432, 22.895], [-8.592, 6.294, 24.435], [-8.606, 6.309, 21.213], [-10.218, 7.23, 22.918], [-10.222, 9.104, 24.438], [-10.227, 9.088, 21.216], [-11.84, 10.029, 22.901], [-11.836, 11.903, 24.418], [-11.84, 11.888, 21.187], [-5.366, 4.43, 22.88], [-5.364, 6.293, 24.416], [-5.372, 6.302, 21.185], [-6.983, 7.234, 22.897], [-6.983, 9.102, 24.423], [-6.996, 9.1, 21.195], [-8.607, 10.032, 22.898], [-8.605, 11.904, 24.415], [-8.609, 11.89, 21.183], [-10.221, 12.831, 22.881], [-10.211, 14.695, 24.414], [-10.22, 14.703, 21.181], [-2.154, 7.478, 17.562], [-4.852, 4.671, 17.572], [-1.085, 3.742, 17.557], [-7.54, 1.866, 17.572], [-3.766, 0.938, 17.571], [-0.005, -0.004, 17.563], [-6.453, -1.861, 17.556], [-5.918, 8.398, 17.563], [-8.622, 5.589, 17.559], [-2.697, 5.297, 15.78], [-5.386, 2.492, 15.786], [-1.616, 1.559, 15.779], [-8.078, -0.308, 15.78], [-4.302, -1.241, 15.778], [-3.77, 9.025, 15.77], [-7.003, -4.042, 15.782], [-6.465, 6.222, 15.78], [-9.16, 3.418, 15.779], [-8.62, -2.486, 14.0], [-3.234, 3.115, 14.0], [-7.542, -6.22, 13.999], [-5.922, 0.316, 14.0], [-2.153, -0.616, 13.992], [-9.694, 1.244, 13.993], [-4.848, -3.42, 13.999], [-4.312, 6.845, 13.993], [-7.003, 4.043, 14.0], [-2.155, 7.466, 10.715], [-4.85, 4.666, 10.715], [-1.078, 3.733, 10.715], [-7.544, 1.867, 10.715], [-3.772, 0.933, 10.715], [0.0, 0.0, 10.715], [-6.466, -1.867, 10.715], [-5.927, 8.4, 10.715], [-8.621, 5.6, 10.715], [-2.694, 5.289, 8.936], [-5.388, 2.489, 8.936], [-1.616, 1.556, 8.936], [-8.082, -0.311, 8.936], [-4.311, -1.244, 8.936], [-3.772, 9.022, 8.936], [-7.005, -4.044, 8.936], [-6.466, 6.222, 8.936], [-9.16, 3.422, 8.936], [-8.621, -2.489, 7.149], [-3.233, 3.111, 7.149], [-7.544, -6.222, 7.149], [-5.927, 0.311, 7.149], [-2.155, -0.622, 7.149], [-9.699, 1.244, 7.149], [-4.85, -3.422, 7.149], [-4.311, 6.844, 7.149], [-7.005, 4.044, 7.149]]}}, {"contact_thickness": "2 layers", "contact_strains": [0.0233, 0.0233], "area_A2": 171.99, "weight": 0.493, "values": {"electron_barrier_eV": 1.586, "hole_barrier_eV": 0.344, "work_function_of_slab_underside_eV": 4.95, "vacuum_level_change_on_adding_sheet_eV": 0.646, "rigid_work_of_separation_J_per_m2": 0.258, "spacing_between_outer_planes_A": 3.616}, "largest_force_eV_per_A": 0.003, "structure_from_learned_potential": {"cell_A": [[-1.616, -13.999, 0.0], [11.315, -8.4, 0.0], [0.0, 0.0, 31.117]], "symbols": ["W", "S", "Se", "W", "S", "Se", "W", "S", "Se", "W", "S", "Se", "W", "S", "Se", "W", "S", "Se", "W", "S", "Se", "W", "S", "Se", "W", "S", "Se", "W", "S", "Se", "W", "S", "Se", "W", "S", "Se", "W", "S", "Se", "W", "S", "Se", "W", "S", "Se", "W", "S", "Se", "W", "S", "Se", "W", "S", "Se", "W", "S", "Se", "Te", "Te", "Te", "Te", "Te", "Te", "Te", "Te", "Te", "Te", "Te", "Te", "Hf", "Hf", "Hf", "Hf", "Hf", "Hf", "Hf", "Hf", "Hf", "Hf", "Hf", "Hf", "Te", "Te", "Te", "Te", "Te", "Te", "Te", "Te", "Te", "Te", "Te", "Te", "Te", "Te", "Te", "Te", "Te", "Te", "Te", "Te", "Te", "Te", "Te", "Te", "Hf", "Hf", "Hf", "Hf", "Hf", "Hf", "Hf", "Hf", "Hf", "Hf", "Hf", "Hf", "Te", "Te", "Te", "Te", "Te", "Te", "Te", "Te", "Te", "Te", "Te", "Te"], "positions_A": [[10.509, -31.39, 22.524], [10.498, -29.531, 24.066], [10.524, -29.515, 20.839], [8.892, -28.59, 22.529], [8.885, -26.724, 24.06], [8.9, -26.724, 20.83], [7.275, -25.789, 22.524], [7.281, -23.929, 24.062], [7.271, -23.914, 20.833], [15.356, -34.19, 22.53], [15.358, -32.331, 24.07], [15.365, -32.313, 20.843], [13.743, -31.391, 22.544], [13.733, -29.536, 24.095], [13.759, -29.51, 20.873], [12.126, -28.592, 22.559], [12.109, -26.724, 24.091], [12.144, -26.727, 20.868], [10.506, -25.791, 22.54], [10.503, -23.92, 24.064], [10.511, -23.93, 20.837], [8.89, -22.988, 22.53], [8.904, -21.126, 24.067], [8.876, -21.113, 20.84], [7.275, -20.186, 22.561], [7.29, -18.32, 24.093], [7.257, -18.318, 20.87], [16.976, -31.388, 22.547], [16.984, -29.533, 24.097], [16.968, -29.506, 20.874], [15.359, -28.589, 22.586], [15.356, -26.72, 24.117], [15.36, -26.726, 20.895], [13.739, -25.791, 22.579], [13.731, -23.909, 24.087], [13.746, -23.944, 20.863], [12.121, -22.99, 22.536], [12.123, -21.118, 24.054], [12.123, -21.132, 20.825], [10.507, -20.188, 22.522], [10.514, -18.325, 24.058], [10.501, -18.315, 20.829], [8.891, -17.387, 22.542], [8.896, -15.518, 24.067], [8.885, -15.524, 20.839], [7.273, -14.588, 22.541], [7.276, -12.717, 24.06], [7.273, -12.729, 20.831], [16.972, -25.788, 22.582], [16.976, -23.907, 24.09], [16.966, -23.939, 20.866], [15.354, -22.99, 22.553], [15.353, -21.113, 24.063], [15.361, -21.138, 20.836], [13.739, -20.191, 22.521], [13.735, -18.33, 24.058], [13.754, -18.317, 20.828], [0.021, -0.016, 17.224], [-0.797, -7.016, 17.225], [1.625, -3.741, 17.216], [0.821, -10.747, 17.223], [3.233, -7.483, 17.216], [5.672, -4.211, 17.203], [2.442, -14.468, 17.215], [4.859, -11.211, 17.224], [7.288, -7.957, 17.217], [6.486, -14.942, 17.218], [8.906, -11.681, 17.228], [8.106, -18.69, 17.217], [1.907, -1.415, 15.516], [1.083, -8.416, 15.515], [3.512, -5.148, 15.519], [2.712, -12.14, 15.513], [5.132, -8.88, 15.52], [7.563, -5.621, 15.521], [4.331, -15.874, 15.516], [6.754, -12.608, 15.521], [9.182, -9.354, 15.521], [8.367, -16.351, 15.52], [10.787, -13.083, 15.52], [9.989, -20.088, 15.514], [0.557, -13.079, 13.816], [1.357, -6.078, 13.82], [2.172, -16.811, 13.82], [2.977, -9.808, 13.817], [5.402, -6.546, 13.822], [6.214, -17.282, 13.822], [4.6, -13.541, 13.819], [7.02, -10.278, 13.823], [7.829, -21.017, 13.821], [8.635, -14.013, 13.823], [11.061, -10.747, 13.821], [10.25, -17.748, 13.818], [0.0, 0.0, 10.408], [-0.808, -7.0, 10.408], [1.616, -3.733, 10.408], [0.808, -10.733, 10.408], [3.233, -7.466, 10.408], [5.658, -4.2, 10.408], [2.425, -14.466, 10.408], [4.85, -11.199, 10.408], [7.274, -7.933, 10.408], [6.466, -14.933, 10.408], [8.891, -11.666, 10.408], [8.082, -18.666, 10.408], [1.886, -1.4, 8.706], [1.078, -8.4, 8.706], [3.502, -5.133, 8.706], [2.694, -12.133, 8.706], [5.119, -8.866, 8.706], [7.544, -5.6, 8.706], [4.311, -15.866, 8.706], [6.735, -12.599, 8.706], [9.16, -9.333, 8.706], [8.352, -16.332, 8.706], [10.777, -13.066, 8.706], [9.968, -20.066, 8.706], [0.539, -13.066, 7.0], [1.347, -6.066, 7.0], [2.155, -16.799, 7.0], [2.964, -9.8, 7.0], [5.388, -6.533, 7.0], [6.197, -17.266, 7.0], [4.58, -13.533, 7.0], [7.005, -10.266, 7.0], [7.813, -20.999, 7.0], [8.621, -13.999, 7.0], [11.046, -10.733, 7.0], [10.238, -17.732, 7.0]]}, "structure_after_dft": {"cell_A": [[-1.616, -13.999, 0.0], [11.315, -8.4, 0.0], [0.0, 0.0, 31.117]], "symbols": ["W", "S", "Se", "W", "S", "Se", "W", "S", "Se", "W", "S", "Se", "W", "S", "Se", "W", "S", "Se", "W", "S", "Se", "W", "S", "Se", "W", "S", "Se", "W", "S", "Se", "W", "S", "Se", "W", "S", "Se", "W", "S", "Se", "W", "S", "Se", "W", "S", "Se", "W", "S", "Se", "W", "S", "Se", "W", "S", "Se", "W", "S", "Se", "Te", "Te", "Te", "Te", "Te", "Te", "Te", "Te", "Te", "Te", "Te", "Te", "Hf", "Hf", "Hf", "Hf", "Hf", "Hf", "Hf", "Hf", "Hf", "Hf", "Hf", "Hf", "Te", "Te", "Te", "Te", "Te", "Te", "Te", "Te", "Te", "Te", "Te", "Te", "Te", "Te", "Te", "Te", "Te", "Te", "Te", "Te", "Te", "Te", "Te", "Te", "Hf", "Hf", "Hf", "Hf", "Hf", "Hf", "Hf", "Hf", "Hf", "Hf", "Hf", "Hf", "Te", "Te", "Te", "Te", "Te", "Te", "Te", "Te", "Te", "Te", "Te", "Te"], "positions_A": [[10.51, -31.389, 22.488], [10.496, -29.529, 24.027], [10.525, -29.517, 20.797], [8.892, -28.589, 22.485], [8.884, -26.723, 24.013], [8.901, -26.724, 20.78], [7.277, -25.788, 22.476], [7.285, -23.931, 24.018], [7.273, -23.909, 20.786], [15.359, -34.187, 22.487], [15.363, -32.33, 24.03], [15.363, -32.308, 20.8], [13.745, -31.39, 22.508], [13.732, -29.537, 24.061], [13.761, -29.508, 20.838], [12.126, -28.592, 22.522], [12.106, -26.725, 24.054], [12.147, -26.728, 20.828], [10.508, -25.791, 22.497], [10.504, -23.923, 24.024], [10.515, -23.928, 20.792], [8.895, -22.988, 22.489], [8.909, -21.129, 24.031], [8.878, -21.11, 20.802], [7.279, -20.186, 22.528], [7.293, -18.318, 24.061], [7.255, -18.318, 20.837], [16.979, -31.387, 22.507], [16.989, -29.536, 24.063], [16.969, -29.501, 20.84], [15.361, -28.589, 22.556], [15.357, -26.719, 24.086], [15.36, -26.726, 20.868], [13.74, -25.79, 22.547], [13.733, -23.906, 24.052], [13.746, -23.944, 20.827], [12.124, -22.989, 22.499], [12.126, -21.117, 24.019], [12.124, -21.129, 20.787], [10.51, -20.187, 22.489], [10.516, -18.324, 24.022], [10.501, -18.316, 20.791], [8.892, -17.386, 22.506], [8.896, -15.513, 24.025], [8.882, -15.527, 20.794], [7.274, -14.586, 22.498], [7.28, -12.714, 24.014], [7.27, -12.728, 20.782], [16.974, -25.785, 22.551], [16.98, -23.901, 24.054], [16.961, -23.94, 20.828], [15.355, -22.987, 22.517], [15.358, -21.109, 24.025], [15.357, -21.135, 20.794], [13.742, -20.189, 22.486], [13.736, -18.328, 24.022], [13.753, -18.316, 20.791], [0.008, -0.008, 17.197], [-0.805, -7.002, 17.198], [1.611, -3.729, 17.191], [0.813, -10.739, 17.199], [3.224, -7.474, 17.189], [5.664, -4.2, 17.179], [2.433, -14.457, 17.192], [4.854, -11.204, 17.197], [7.28, -7.952, 17.188], [6.483, -14.928, 17.192], [8.896, -11.672, 17.2], [8.099, -18.677, 17.189], [1.894, -1.4, 15.49], [1.074, -8.406, 15.49], [3.5, -5.136, 15.492], [2.7, -12.13, 15.49], [5.119, -8.872, 15.49], [7.553, -5.61, 15.492], [4.321, -15.861, 15.492], [6.743, -12.598, 15.488], [9.17, -9.343, 15.488], [8.36, -16.338, 15.49], [10.777, -13.07, 15.488], [9.979, -20.076, 15.49], [0.546, -13.069, 13.783], [1.349, -6.07, 13.786], [2.162, -16.8, 13.79], [2.966, -9.802, 13.784], [5.391, -6.537, 13.791], [6.204, -17.27, 13.79], [4.587, -13.533, 13.785], [7.009, -10.27, 13.784], [7.82, -21.006, 13.786], [8.626, -14.003, 13.783], [11.052, -10.737, 13.783], [10.243, -17.739, 13.784], [0.0, 0.0, 10.503], [-0.808, -7.0, 10.503], [1.616, -3.733, 10.503], [0.808, -10.733, 10.503], [3.233, -7.466, 10.503], [5.658, -4.2, 10.503], [2.425, -14.466, 10.503], [4.85, -11.199, 10.503], [7.274, -7.933, 10.503], [6.466, -14.933, 10.503], [8.891, -11.666, 10.503], [8.082, -18.666, 10.503], [1.886, -1.4, 8.8], [1.078, -8.4, 8.8], [3.502, -5.133, 8.8], [2.694, -12.133, 8.8], [5.119, -8.866, 8.8], [7.544, -5.6, 8.8], [4.311, -15.866, 8.8], [6.735, -12.599, 8.8], [9.16, -9.333, 8.8], [8.352, -16.332, 8.8], [10.777, -13.066, 8.8], [9.968, -20.066, 8.8], [0.539, -13.066, 7.094], [1.347, -6.066, 7.094], [2.155, -16.799, 7.094], [2.964, -9.8, 7.094], [5.388, -6.533, 7.094], [6.197, -17.266, 7.094], [4.58, -13.533, 7.094], [7.005, -10.266, 7.094], [7.813, -20.999, 7.094], [8.621, -13.999, 7.094], [11.046, -10.733, 7.094], [10.238, -17.732, 7.094]]}}], "notes_on_the_results": {"notes": ["the sheet is polar, so its ionisation energy and affinity are those of the side that faces the contact; on the free sheet's far side the vacuum level differs from that side's by +0.71 eV, in r²SCAN"]}, "run_times": ["starting structure from the learned potential PET-MAD, 2 runs (93 to 129 atoms): 37 to 39 s each on 16 vCPUs (AMD EPYC, Intel Xeon).", "r²SCAN+rVV10 relaxation in our DFT code (93 atoms): 1,657 s on 16 vCPUs (AMD EPYC).", "r²SCAN+rVV10 single point in our DFT code, 2 runs (93 to 129 atoms): 142 to 402 s each on 60 vCPUs (AMD EPYC).", "r²SCAN+rVV10 single points on the whole and its two parts in our DFT code (93 atoms): 410 s on 16 vCPUs (Intel Xeon).", "r²SCAN+rVV10 relaxation in our DFT code (129 atoms): 1,437 s on 60 vCPUs (AMD EPYC).", "r²SCAN+rVV10 single points on the whole and its two parts in our DFT code (129 atoms): 331 s on 60 vCPUs (AMD EPYC)."]}